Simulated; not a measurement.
{"formula": "Rb3VTe2S2", "space_group": "Fmm2", "property": "spin–orbit splittings at the band edges", "method": {"name": "r²SCAN with spin–orbit coupling", "program": "dft", "known_error": "In our tests on 11 semiconductors with no atom heavier than tellurium, r²SCAN's split-off energies were typically 5% under the measured ones (in Carrier and Wei, arXiv:cond-mat/0403409), while its gaps are usually too narrow, and its spin splittings have had only one test against measurement (Sakano et al., arXiv:1205.3005)."}, "notes": ["The bands, and so the gap, were made self-consistent with spin–orbit coupling, with no atom moved.", "Coordinates of k are in the reciprocal axes of the conventional cell.", "The remaining notes are on the crystal's structure and ground state.", "Without spin–orbit coupling, a narrow gap in r²SCAN+rVV10 of a compound of Sb, Te, Hg or Tl can be too wide as well as too narrow."], "values": {"r²SCAN_gap_without_the_coupling_eV": 1.17, "r²SCAN_gap_with_the_coupling_eV": 1.11, "valence_top_at": "near k = (0.83, 1, 0)", "conduction_bottom_at": "zone-boundary point k = (0, 0, 1)", "valence_spin_splitting_meV": 15, "valence_spin_splitting_coefficient_α_eV_Å": 0.08, "conduction_spin_splitting_meV": 0, "conduction_spin_splitting_coefficient_α_eV_Å": 0.07}, "structure": {"cell": {"a": 11.001, "b": 12.25, "c": 8.616}, "sites": [["Rb", "4a", 0, 0, 0], ["Rb", "8b", 0.25, 0.25, 0.1107], ["V", "4a", 0, 0, 0.5303], ["Te", "8c", 0, 0.1708, 0.3624], ["S", "8d", 0.1578, 0, 0.6712]], "relaxed_in": "r²SCAN+rVV10", "starting_structure": "a guess, made by putting other elements into a known structure and scaling its cell"}, "ground_state": {"method": "r²SCAN+rVV10", "program": "dft", "energy_above_hull_meV_per_atom": 84, "magnetic_order": "none"}, "notes_on_the_results": {"notes": ["Without the coupling, neither edge is a threefold level that lies clear of the other bands, so no split-off energy is given.", "Spins at the valence edge: the band's two branches lie 15 meV apart. The edge lies 0.095 Å⁻¹ from the zone-boundary point k = (0, 0, 1), where time reversal makes them meet, and 3.2 meV higher than the band there. Near that point they part by 2αk, with a linear coefficient α of 0.08 eV Å along [1 0 0], 0.06 along [0 1 0], and next to nothing at right angles to both. The spins turn the opposite way to k as k goes round the point, in Dresselhaus's pattern. Their component along any one axis makes up at most 73% of their squared length, with each direction of k weighted by its splitting squared. But the spin–orbit field that splits the branches keeps less to one axis than the spins do, since they follow it more fully along some axes than along others. The field's share, which is the largest α² over the sum of α² along α's three principal axes, is 65%, and counts as the overall share. Rashba's pattern makes up 5% of the spins' squared length, with the same weights.", "Spins at the conduction edge: the band's two branches lie within 1 meV of each other. Near the zone-boundary point k = (0, 0, 1) they part by 2αk, with a linear coefficient α of 0.07 eV Å along [0 1 0], under 0.05 along [1 0 0], and next to nothing at right angles to both. The spins mix Rashba's pattern with Dresselhaus's. Their component along any one axis makes up at most 86% of their squared length, with each direction of k weighted by its splitting squared. Rashba's pattern makes up 15% of the spins' squared length, with the same weights."]}, "run_times": {"this_property": ["r²SCAN single point, 2 runs (8 atoms): 8 s (32 k-points) and 17 s (189 k-points) on 4 vCPUs (Intel Xeon).", "r²SCAN single point with band energies, 2 runs (8 atoms, 32 k-points): 10 s (bands at 4 k-points) and 23 s (bands at 51 k-points) on 4 vCPUs (Intel Xeon).", "r²SCAN+SOC single point with band energies (8 atoms, 32 k-points, with a search for the band edges over many further k-points): 53 s on 16 vCPUs (Intel Xeon).", "Together these used 18 vCPU-minutes."]}}